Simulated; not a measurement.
{"formula": "C10H7F2MnO2", "space_group": "P-1", "property": "spin–orbit splittings at the band edges", "method": {"name": "r²SCAN with spin–orbit coupling", "program": "dft", "known_error": "In our tests on 11 semiconductors with no atom heavier than tellurium, r²SCAN's split-off energies were typically 5% under the measured ones (in Carrier and Wei, arXiv:cond-mat/0403409), while its gaps are usually too narrow, and its spin splittings have had only one test against measurement (Sakano et al., arXiv:1205.3005)."}, "notes": ["The bands, and so the gap, were made self-consistent with spin–orbit coupling, with no atom moved.", "The crystal has an inversion, which with time reversal keeps every level twofold, so no band's spins are split.", "Coordinates of k are in the reciprocal axes of the conventional cell.", "The remaining notes are on the crystal's structure and ground state.", "In a crystal of molecules, the gap in r²SCAN+rVV10 was typically 35 to 45% narrower than by G₀W₀ in our tests."], "values": {"r²SCAN_gap_without_the_coupling_eV": 3.29, "r²SCAN_gap_with_the_coupling_eV": 3.29, "valence_top_at": "zone-boundary point k = (0, 0, 0.5)", "conduction_bottom_at": "zone-boundary point k = (−0.5, 0.5, 0.5)", "valence_spin_splitting_meV": 0, "valence_spin_splitting_coefficient_α_eV_Å": 0, "conduction_spin_splitting_meV": 0, "conduction_spin_splitting_coefficient_α_eV_Å": 0}, "structure": {"cell": {"a": 6.621, "b": 7.925, "c": 8.937, "alpha": 88.29, "beta": 97.58, "gamma": 105.08}, "sites": [["Mn", "2i", 0.2256, 0.1893, 0.2395], ["H", "2i", 0.0666, 0.4861, 0.1504], ["H", "2i", 0.0829, 0.2594, 0.934], ["H", "2i", 0.3352, 0.0219, 0.5072], ["H", "2i", 0.3283, 0.6409, 0.7631], ["H", "2i", 0.4298, 0.5456, 0.3361], ["H", "2i", 0.4575, 0.1843, -0.0126], ["H", "2i", 0.5151, 0.2356, 0.4833], ["C", "2i", 0.0482, 0.9051, 0.7811], ["C", "2i", 0.0597, 0.2852, 0.5256], ["C", "2i", 0.183, 0.2266, 0.4501], ["C", "2i", 0.1964, 0.4305, 0.1392], ["C", "2i", 0.2055, 0.3114, 0.025], ["C", "2i", 0.2722, 0.9816, 0.2228], ["C", "2i", 0.3545, 0.1541, 0.4645], ["C", "2i", 0.3895, 0.4628, 0.2372], ["C", "2i", 0.4034, 0.2713, 0.0537], ["C", "2i", 0.4829, 0.6352, 0.815], ["O", "2i", 0.2294, 0.9609, 0.7977], ["O", "2i", 0.3053, 0.8472, 0.2083], ["F", "2i", 0.0865, 0.3106, 0.675], ["F", "2i", 0.1127, 0.6658, 0.5335]], "relaxed_in": "r²SCAN+rVV10", "starting_structure": "a measured one from the Crystallography Open Database"}, "ground_state": {"method": "r²SCAN+rVV10", "program": "dft", "energy_above_hull_meV_per_atom": 432, "magnetic_order": "none"}, "notes_on_the_results": {"notes": ["Without the coupling, neither edge is a threefold level that lies clear of the other bands, so no split-off energy is given.", "The remaining notes are on the crystal's structure and ground state.", "Its volume ends 5% smaller than in the measured structure from which it began. The calculation leaves out thermal and zero-point expansion."]}, "run_times": {"this_property": ["r²SCAN single point, 2 runs (44 atoms): 13 s (24 k-points) and 24 s (90 k-points) on 16 vCPUs (Intel Xeon).", "r²SCAN single point with band energies, 2 runs (44 atoms, 24 k-points): 11 s (bands at 52 k-points) and 22 s (bands at 118 k-points) on 16 vCPUs.", "r²SCAN+SOC single point with band energies (44 atoms, 24 k-points, with a search for the band edges over many further k-points): 39 s on 16 vCPUs (Intel Xeon).", "Together these used 29 vCPU-minutes."]}}